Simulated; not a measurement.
{"formula": "ScCu2", "space_group": "I4/mmm", "property": "shifts of the vibrations at Γ with pressure", "method": {"name": "harmonic modes at Γ, from force constants by perturbation theory in r²SCAN, in cells with 2% less and more volume, with the shape and atoms relaxed", "program": "The DFT code, with our own scripts for the modes and their slopes", "known_error": "In our only test on a metal, Sb, the slope was nearly twice the measured one, while in 14 insulators without moments, half of 62 measured slopes, all under 10 cm⁻¹ per GPa, were met within 0.4."}, "notes": ["A Grüneisen parameter is −d ln ν/d ln V, and a slope is that times the frequency over the bulk modulus, both at zero pressure and 0 K.", "In our tests, two codes' Grüneisen parameters differed by up to 0.15 for lines above 170 cm⁻¹, and mostly by up to 0.4 for those from 90 to 150, and none under 90 was compared. For a line near 90 cm⁻¹ that pressure softens fast, they were −5.9 and −4.4.", "In our tests on 20 non-magnetic metals in r²SCAN, 1.5 times the k-points along each axis changed the highest line's Grüneisen parameter by 3% or less in 18, and by 10 and 14% in the other two.", "The k-points can move a metal's low modes far: in our tests a denser mesh raised one by half in one metal, and made a large imaginary one real in another."], "caution": "Some of these results are doubtful; see the notes after them.", "structure": {"cell": {"a": 3.269, "c": 8.327}, "sites": [["Sc", "2a", 0, 0, 0], ["Cu", "4e", 0, 0, 0.3253]], "relaxed_in": "r²SCAN", "starting_structure": "a calculated one from the Materials Project"}, "values": {"highest_mode_slope_cm-1_per_GPa": 3.8, "highest_mode_gruneisen_parameter": 1.61, "least_gruneisen_parameter_of_modes_from_50_cm-1": 1.41, "modes": [{"frequency_cm-1": 159, "symmetry": "Eg", "allowed_in": "Raman", "gruneisen_parameter": 2.4, "slope_cm-1_per_GPa": 3.4, "kinetic_energy_and_motion": "Cu 100%"}, {"frequency_cm-1": 164, "symmetry": "A1g", "allowed_in": "Raman", "gruneisen_parameter": 2.0, "slope_cm-1_per_GPa": 2.9, "kinetic_energy_and_motion": "Cu 100%"}, {"frequency_cm-1": 224, "symmetry": "Eu", "allowed_in": "infrared", "gruneisen_parameter": 1.41, "slope_cm-1_per_GPa": 2.8, "kinetic_energy_and_motion": "Sc 74%, Cu 26%"}, {"frequency_cm-1": 263, "symmetry": "A2u", "allowed_in": "infrared", "gruneisen_parameter": 1.61, "slope_cm-1_per_GPa": 3.8, "kinetic_energy_and_motion": "Sc 74%, Cu 26%"}], "bulk_modulus_GPa": 112, "percent_change_of_axes_for_1_percent_of_volume": {"a": 0.36, "c": 0.27}}, "ground_state": {"method": "r²SCAN", "program": "dft", "energy_above_hull_meV_per_atom": 0, "magnetic_order": "none"}, "notes_on_the_results": {"notes": ["If it's really a metal, free electrons largely hide the infrared lines.", "A separate calculation of its harmonic spectrum, by frozen waves, found no imaginary mode at its own wavevectors.", "The remaining notes are on the crystal's structure and ground state.", "Learned potentials relaxed some other structures of this formula and put them higher, and DFT didn't calculate them, so one may still be lower."]}, "run_times": {"this_property": ["r²SCAN relaxation in a fixed cell, 3 runs (3 atoms, 4,800 k-points): from 9 s (1 step) to 40 s (3 steps) on 4 vCPUs, summing to 62 s.", "r²SCAN relaxation in a fixed cell, 2 runs (3 atoms, 4,800 k-points): 5 s (2 steps) and 7 s (1 step) on 16 vCPUs (AMD EPYC).", "r²SCAN DFPT Γ-point phonons with their ground state, 3 runs (3 atoms, 4,608 k-points): 2.2 to 2.8 min each on 16 vCPUs (AMD EPYC), summing to 7.3 min.", "Together these used 2.1 vCPU-hours."]}}